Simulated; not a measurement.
{"step": "Cu(hfac)(cod)* → Cu(cod)* + hfac*", "covered_by": "H*, 25 in the cell, or 13.7 a nm²", "abbreviations": {"cod": "1,5-cyclooctadiene, C8H12", "hfac": "hexafluoroacetylacetonate, C5HO2F6"}, "face": "θ-CuAl₂(001)", "about": "Part of a network of reactions for the thermal atomic layer deposition of CuAl2 on itself. The slab was cut from the crystal at rev-vdW-DF2's lattice (a = 6.044, c = 4.870 Å), and is 7.1 Å thick, with its lowest 55% of atoms held and Al outermost. In rev-vdW-DF2 it had the lowest surface energy of 29 endings of 9 low-index faces that aren't polar, each in its smallest cell, at chemical potentials midway between those of the film's equilibria with its two neighbouring solids. In rev-vdW-DF2's tests of this slab with Cl, CO and an adatom, a finer k-mesh than the energies' moved an energy of adsorption by up to 0.07 eV (5.8%), a wider cell (where the site was the same) by 0.02 eV (1.8%), and more held layers by 0.10 eV (8.0%), where the percentages are of those energies' mean size. The film is taken to be this form of the crystal, though it may grow in another, or be amorphous.", "method": "Plane-wave PAW DFT in our DFT code. rev-vdW-DF2 made the structures and vibrations, from starts that learned potentials proposed, and r²SCAN+rVV10, optB88-vdW and RPBE are single points on those structures. optB88-vdW is close kin to rev-vdW-DF2, so their agreement shows little. RPBE has no dispersion, so it binds large fragments too weakly, to the slab and to each other. A star marks what is adsorbed. Energies are electronic, with no zero-point energy unless they say so. PET-MAD ran with D3 dispersion. The slab is Al80Cu30, with its lowest 60 atoms held, in a cell of 1.83 nm² by 27.5 Å, with a dipole correction. Its k-mesh is 2×2 shifted for structures and 3×3 for energies, which are extrapolated from a Gaussian smearing of 0.2 eV. Each energy had a search for lower electronic states. rev-vdW-DF2's also tested for a magnet, and the other methods have spin only where it found one. In a bond or a structure the slab's atoms are marked (s) and the layer's (l), and z is from the slab's highest atom under the layer alone. Atoms count as bonded within 1.22 times the sum of their covalent radii plus 0.1 Å, and hollows of different stacking aren't told apart. Wavenumbers are with the slab held still, so by the reduced mass the stretch of a bond to one of its atoms is too low, by up to about half where that atom is much the lighter. The layer is held still too, so the stretch of a heavy atom's bond to one of its light atoms can be several times too low. The layer's copies are spectators, and whatever the equation names is added to them. Every structure has that same count, which stay whole on the slab but are arranged anew, and its energy is taken against the layer alone, as its own search arranged it, which needn't be the lowest way. What is added can squeeze the spectators into the rest of a small cell, which can cost more than on a wide face at this coverage. Only a metal atom that is added, bare or in a complex, may bond to spectators, and not if one of its ligands is their like. Any other bond to one counts as another species, and so as another step. Whether such a layer would form, or last at a process's temperature, isn't tested here. Each reactant and product is at its lowest found, in a cell of its own with the whole layer. But Cu(hfac)(cod)* was sought by landing the free molecule, so a lower form may lie behind a barrier. A path may pass through such a form, and the values still count from the given one.", "the_layer_alone_in_rev-vdW-DF2": {"copies_by_their_bonds": {"H to 2 Al": 12, "H to 1 Al": 11, "H to 1 Al and 1 Cu": 2}, "copies_under_a_slab_atom": 1, "it_rebuilds_the_face": "It moves atoms of the slab by up to about 1.4 Å."}, "search": "The learned potential PET-MAD began 32 scans, tried tops in 64 further arrangements of the spectators, and refined the lowest. DFT tried 3 of its lowest paths, and a lower one may exist. Moves between sites, of the spectators too, are taken to be faster than the step.", "known_errors": ["Against 15 barriers of small molecules on Ru, Rh, Ir and NiAl, derived from measurements (three are those of functionals that match molecular beams, one of them RPBE), the mean absolute error was 0.41 eV (46% of the mean size) in rev-vdW-DF2, 0.50 (55%) in r²SCAN+rVV10, 0.35 (39%) in optB88-vdW and 0.16 (18%) in RPBE. On average rev-vdW-DF2 put the 7 from the gas 0.56 eV (77%) too low, the 5 splittings on the surface 0.29 eV (31%) too low and the 3 recombinations 0.28 eV (22%) too high. In rev-vdW-DF2, 29 differences between them of over 0.2 eV (0.87 on average) were 58% off, and 86% had the right sign. So rev-vdW-DF2 missed our pass mark (0.2 eV and 25%, with differences under 50% off and 85% right in sign). RPBE met it. Trends between faces are barely tested. No measured case had a halogen, a precursor or a large ligand, or was on Mo or a silicide.", "In all 26 whole reactions that were checked against tabulated enthalpies (of metal halides, carbonyls and RuO₄), all four methods put the way from the gaseous precursor to the film too far uphill, by a mean 1.6 to 1.9 eV a molecule (47% to 57% of the mean size). Their spread doesn't show this error, and how it's shared among the steps is unknown.", "That check is of clean faces. Among spectators only two values were checked, water's binding among O on Ru and CO's barrier to burning among O on Rh (with 0.44 of a layer, against the measured 0.5), and the mean absolute error was 0.18 eV (20% of the mean size) in rev-vdW-DF2, 0.33 (37%) in r²SCAN+rVV10, 0.18 (21%) in optB88-vdW and 0.27 (30%) in RPBE. These are too few for a pass.", "A lower arrangement may exist. A fragment that is no step's reactant has seldom had such a start.", "Of 161 random states and tops on covered faces, a search twice as long from another seed found one lower by over 0.1 eV for 29 (18%), by 1.12 eV at most, and only a higher one for 25. It found one for 1 of the 2 that had none.", "In 14 random cases with no spin in the narrower cells, VASP's r²SCAN+rVV10 gave the saddles' heights over their two ends within 0.008 eV of this program's on average (1.0% of their mean size), and 0.04 eV at worst."], "outcome": "The top is a saddle that was converged on DFT's forces, with a negative curvature along its mode. DFT relaxations from its two sides gave the structures before and after it. Those could stop at 0.05 eV/Å, so either may be a shelf and no true minimum.", "top_above_the_reactants_eV": {"covered": {"r²SCAN+rVV10": 0.76, "optB88-vdW": 0.61, "RPBE": 0.73}}, "top_above_the_free_molecule_eV": {"covered": {"rev-vdW-DF2": -2.53, "r²SCAN+rVV10": -2.74, "optB88-vdW": -2.88, "RPBE": 0.24, "range": "3.12 eV, 149% of their mean size (0.35 eV without RPBE)", "signs": "differ, but only by RPBE's"}}, "rates": {"about": "By transition-state theory, at kT/h over the highest in free energy of the top and the two sides, with no tunnelling, diffusion or count of equivalent paths. Where two fragments meet, a constant is per site, and is to be multiplied by both coverages. The adsorbate's atoms vibrate harmonically on a rigid slab, with imaginary modes and those under 50 cm⁻¹ raised to that, which understates the entropy of what is loosely bound. They leave out the layer's own vibrations and the entropy of its arrangements. The products apart have no energy here, so no rise to them is counted.", "°C": [200, 300, 400], "forward": {"rev-vdW-DF2_zero_point_change_to_the_top_eV": 0.0, "rev-vdW-DF2_prefactor_over_the_top_at_300_°C_per_s": "1.4e+12", "log10_rate_constant_per_s": {"rev-vdW-DF2": [6.3, 7.3, 8.0], "r²SCAN+rVV10": [4.1, 5.5, 6.5], "optB88-vdW": [5.6, 6.8, 7.6], "RPBE": [4.4, 5.8, 6.7], "range": [2.2, 1.8, 1.5], "range_without_RPBE": [2.2, 1.8, 1.5]}}, "from_the_gas": {"about": "Of an ideal gas that is trapped at every collision, and then either leaves or takes this step, on 15 sites a nm². It assumes a free way to where the path begins, which may be a ready hole in the layer, so the real chance may be orders of magnitude lower.", "collisions_per_site_and_s_at_10_Pa": [4100.0, 3800.0, 3500.0], "log10_chance_per_collision_if_the_way_in_is_free": {"rev-vdW-DF2": [0.0, 0.0, 0.0], "r²SCAN+rVV10": [0.0, 0.0, 0.0], "optB88-vdW": [0.0, 0.0, 0.0], "RPBE": [-10.8, -10.2, -9.8], "range": [10.8, 10.2, 9.8], "range_without_RPBE": [0.0, 0.0, 0.0]}}}, "in_rev-vdW-DF2": {"apart": {"Cu(hfac)(cod)*": "Cu to 1 Al; O to 1 Al (×2); C to 1 Al; Cu to a spectator's H"}, "along_the_path": {"before": {"eV_against_the_top_on_the_structures_mesh": -0.03, "parting_Cu1–O22_Å": 2.11, "bonded": "Cu to 1 Al; O to 1 Al (×2); C to 1 Al; Cu to a spectator's H"}, "top": {"eV_against_the_top_on_the_structures_mesh": 0.0, "parting_Cu1–O22_Å": 2.19, "bonded": "Cu to 1 Al; O to 1 Al (×2); C to 1 Al; Cu to a spectator's H"}, "after": {"eV_against_the_top_on_the_structures_mesh": -0.72, "parting_Cu1–O22_Å": 3.92, "bonded": "Cu to 1 Al; O to 2 Al; C to 1 Al; O to 1 Al; Cu to a spectator's H (×2)"}}, "at_the_top": {"bonds_to_the_slab_Å": {"Cu1–Al(s)": [2.87], "O22–Al(s)": [1.85], "C23–Al(s)": [2.08], "O27–Al(s)": [1.78]}, "own_bonds_Å": {"Cu1–C2": 2.15, "Cu1–C4": 2.11, "C2–C4": 1.38, "C4–C6": 1.51, "C6–C9": 1.56, "Cu1–C12": 2.27, "C9–C12": 1.51, "Cu1–C14": 2.38, "C12–C14": 1.36, "C14–C16": 1.51, "C2–C19": 1.51, "C16–C19": 1.55, "Cu1–O22": 2.19, "O22–C23": 1.47, "C23–C24": 1.48, "C24–C26": 1.35, "C26–O27": 1.34, "C26–C28": 1.51, "C28–F29": 1.38, "C28–F30": 1.35, "C28–F31": 1.35, "C23–C32": 1.53, "C32–F33": 1.36, "C32–F34": 1.36, "C32–F35": 1.37}, "bader_charge_e": -1.83, "bader_charges_e": {"Cu1": 0.56, "C2": -0.1, "C4": -0.1, "C6": 0.05, "C9": 0.04, "C12": -0.08, "C14": -0.08, "C16": 0.05, "C19": 0.05, "O22": -1.33, "C23": -0.07, "C24": -0.04, "C26": 0.6, "O27": -1.34, "C28": 1.7, "F29": -0.64, "F30": -0.63, "F31": -0.62, "C32": 1.69, "F33": -0.65, "F34": -0.63, "F35": -0.63}, "work_function_eV": {"the_layer_alone": 5.19, "with_it": 4.48}, "wavenumbers_cm-1": "30 42 49 50 52 60 61 72 77 84 97 108 109 147 149 173 178 185 209 222 228 246 265 281 287 292 299 352 367 372 416 428 456 479 486 505 514 519 559 594 620 641 661 668 693 725 733 751 772 810 815 831 834 843 849 889 927 951 966 970 977 994 1001 1032 1053 1057 1073 1089 1117 1130 1148 1166 1169 1173 1209 1221 1240 1258 1289 1297 1325 1332 1342 1357 1380 1420 1427 1440 1466 1531 1581 1647 2910 2920 2957 2964 2969 2989 2996 3011 3018 3029 3046 3072 3108", "to_the_nearest_spectators_Å": ["Cu1–H(l) 1.61", "H3–H(l) 2.02", "H10–H(l) 2.08"], "structure_Å": "Cu1 0.00 0.00 1.72; C2 -0.80 -1.61 2.89; H3 -0.62 -2.48 2.25; C4 -1.82 -0.76 2.49; H5 -2.34 -1.03 1.57; C6 -2.46 0.30 3.37; H7 -2.52 -0.10 4.39; H8 -3.49 0.45 3.03; C9 -1.74 1.68 3.37; H10 -2.12 2.28 2.53; H11 -2.03 2.23 4.28; C12 -0.24 1.65 3.26; H13 0.22 2.48 2.70; C14 0.60 0.78 3.89; H15 1.67 0.92 3.77; C16 0.15 -0.26 4.88; H17 0.94 -0.40 5.63; H18 -0.73 0.11 5.43; C19 -0.17 -1.65 4.26; H20 0.75 -2.24 4.19; H21 -0.84 -2.21 4.94; O22 1.77 -0.44 0.51; C23 3.15 -0.63 0.98; C24 3.66 0.50 1.79; H25 4.48 0.26 2.48; C26 3.25 1.77 1.70; O27 2.30 2.24 0.88; C28 3.90 2.86 2.52; F29 4.66 3.69 1.72; F30 4.73 2.38 3.47; F31 2.98 3.65 3.13; C32 3.21 -1.89 1.85; F33 2.46 -2.92 1.36; F34 4.48 -2.33 1.98; F35 2.75 -1.68 3.12; Al(s) -0.96 0.88 -0.83; Al(s) 1.24 -1.22 -1.08; Al(s) 4.29 -0.66 -0.76; Al(s) 2.06 1.64 -0.78; H(l) -0.28 1.19 0.68; H(l) -1.74 -3.31 0.80; H(l) -1.65 3.36 0.81"}}, "notes": ["On the clean face's lowest proposed path DFT found no saddle, as it only falls towards the products, so there is no top to compare.", "Cu(hfac)(cod)* is bound differently on the clean face (Cu to 1 Al; O to 1 Al; C to 1 Al; O to 2 Al), so the two faces' values are of unlike states."], "doubts": ["The barrier to getting through the layer from the gas has no estimate here, and may be what limits this step.", "Some of these results are doubtful; see the notes after them."], "notes_on_the_results": {"doubts": ["Cu(hfac)(cod)*, with the layer, moves an atom of the slab by about 1.35 Å, so it doesn't simply lie on the face as that was cut.", "In rev-vdW-DF2 1 of 7 starts of Cu(hfac)(cod)* didn't stay as they were. The lowest of those became Cu(cod)* + hfac*, 0.52 eV above the given state, which may be short-lived.", "On PET-MAD 17 of 112 starts of Cu(hfac)(cod)* broke up, so it may split where it reaches the slab, as most of those starts put it in a ready hole in the layer. Its state is only the lowest that stayed whole.", "In rev-vdW-DF2 4 of 5 starts of Cu(hfac)(cod)* on the clean face didn't stay as they were. The lowest of those became Cu(cod)* + hfac*, 0.62 eV below the given state, which may be short-lived.", "On PET-MAD 19 of 112 starts of Cu(hfac)(cod)* on the clean face broke up, so it may split as it lands. Its state is only the lowest that stayed whole.", "On a rigid slab the saddle has no imaginary mode, so its lowest one is left out of the rates.", "The top, with the layer, moves an atom of the slab by about 1.44 Å, so it doesn't simply lie on the face as that was cut."]}, "run_times": ["a search for a fragment's layers with the learned potential PET-MAD (153 atoms): 3,264 s on 16 vCPUs (AMD EPYC).", "anneals by molecular dynamics, and relaxations with a learned potential, and not DFT (135 atoms): 103 s on one shared H100.", "relaxations with a learned potential, and not DFT (135 atoms): 2 s on one shared H100.", "rev-vdW-DF2 relaxation of a slab in our DFT code, 5 runs (135 atoms): 84 to 289 s each on 16 vCPUs (AMD EPYC, Intel Xeon).", "rev-vdW-DF2 single point on a slab in our DFT code, with a search for lower electronic states, 4 runs (135 to 170 atoms): 34 to 320 s each on 16 vCPUs (AMD EPYC, Intel Xeon).", "a search for a fragment's poses with the learned potential PET-MAD (145 atoms): 3,083 s on 16 vCPUs (AMD EPYC).", "a search for a step's saddles with the learned potential PET-MAD, 2 runs (145 to 170 atoms): 1,755 to 3,357 s each on 16 vCPUs (AMD EPYC, Intel Xeon).", "a search for a fragment's poses among spectators with the learned potential PET-MAD (170 atoms): 3,930 s on 16 vCPUs (AMD EPYC).", "rev-vdW-DF2 search for a saddle and its ends in our DFT code, with the learned potential PET-MAD choosing the steps (170 atoms): 3,916 s on 16 vCPUs (Intel Xeon).", "r²SCAN+rVV10 single point on a slab in our DFT code, with a search for lower electronic states, 2 runs (135 to 170 atoms): 271 to 695 s each on 16 vCPUs (Intel Xeon).", "optB88-vdW single point on a slab in our DFT code, with a search for lower electronic states, 2 runs (135 to 170 atoms): 224 to 344 s each on 16 vCPUs (Intel Xeon).", "RPBE single point on a slab in our DFT code, with a search for lower electronic states, 2 runs (135 to 170 atoms): 71 to 320 s each on 16 vCPUs (AMD EPYC, Intel Xeon).", "rev-vdW-DF2 force constants of an adsorbate by finite differences in our DFT code, 6 runs (170 atoms): 817 to 2,489 s each on 16 vCPUs (AMD EPYC, Intel Xeon)."]}